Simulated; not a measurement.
{"formula": "Hf6CO", "space_group": "P-31c", "property": "dilute substitutional solute", "of": {"solute": "Co"}, "method": {"name": "r²SCAN supercell, relaxed in a fixed cell and corrected for its strain", "program": "dft", "known_error": "In pure non-magnetic metals, plain r²SCAN missed 22 measured heats of solution by 0.13 eV on average and up to 0.5, 32 changes of volume by 0.6 Å³ and up to 3.8, with transition metals' the worst, and 18 bindings with a vacancy by 0.07 eV and up to 0.2, and all three heats at saturation were 0.3 to 0.7 eV too high; no compound was checked."}, "notes": ["One atom of Co took the place of one of O or C or Hf in a supercell of 48 atoms that repeats every 9.7 Å, and the atoms were relaxed in the fixed cell. Each of three unlike sites was calculated.", "The values leave out spin–orbit coupling."], "caution": "Some of these results are doubtful; see the notes after them.", "structure": {"cell": {"a": 5.595, "c": 10.437}, "sites": [["Hf", "12i", 0.0093, 0.3307, 0.1236], ["C", "2b", 0, 0, 0], ["O", "2c", "1/3", "2/3", 0.25]], "relaxed_in": "r²SCAN", "starting_structure": "a calculated one from the Alexandria database"}, "values": {"replaces": "O", "heat_of_solution_from_its_element_eV": 1.32, "chemical_potential_of_the_replaced_atom_for_that_heat_from_its_element_eV": -5.67, "heat_of_solution_at_saturation_eV": 2.08, "change_of_volume_Å3_per_solute_atom": 11.1}, "ground_state": {"method": "r²SCAN", "program": "dft", "energy_above_hull_meV_per_atom": 43, "magnetic_order": "none"}, "notes_on_the_results": {"notes": ["Its heat of solution on O is 1.32 eV, counted from ferromagnetic fcc Co (space group Fm-3m, lower in r²SCAN than its usual form). By these energies the host lies above a mixture of other phases, and so can't grow in equilibrium. The conditions that those would set stand in for its growth, with a chemical potential, counted from the element at 0 K, of −5.67 eV for O. The heat would be 1.39 eV on C and 1.93 eV on Hf. At saturation the heat on O is 2.08 eV, with chemical potentials, counted from the elements at 0 K, of −0.76 eV for Co and −5.67 eV for O, in equilibrium with solid HfO₂ from the Materials Project, solid Hf₆O (structure by analogy) and solid HfCo from the Materials Project. That heat depends on how stable solid Hf₆O really is, for which only a predicted structure was used. The higher the heat at saturation, the less dissolves. The host lies 43 meV per atom above its competing phases of other formulas, and is taken as level with them for the chemical potentials, which is a convention: setting them by the host and some of those phases could move a heat by many times that much. r²SCAN puts the magnetic metal Co too low in energy beside many of its compounds, so a heat that is counted from it may be some tenths of an eV too high, above all where the solute loses its moment.", "With the Co on O, relaxing moves the nearest atoms: 6 Hf by 0.17 Å outwards. The Co stays on the site, and as nearest neighbours has 6 Hf at 2.44 Å. By the cell's stress and the host's bulk modulus, each atom of Co would swell the crystal by 11.1 Å³, or 63% of a mean atom's volume. For the fixed cell's strain, 0.05 eV has been taken off its energy there. For a large misfit, larger cells changed the heats by up to 0.2 eV in our three tests, and may change them by more. The Co has next to no moment.", "On C the Co would change the volume by +7.6 Å³, has next to no moment, and has 6 Hf at 2.35 to 2.49 Å. On Hf it would change the volume by −6.2 Å³, ends 0.65 Å off the site, has a moment of 1.62 μB, and has 1 C at 1.99 Å.", "No site between the atoms was calculated. Each cell was relaxed again after the Co had been pushed 0.3 Å off its place, so that no symmetry could hold it. That lowered the cell's energy by 0.07 eV for the lone Co on C, and the results above are for that form. A lower form may still have been missed. Zero-point motion and the entropy of vibrations are left out."]}, "run_times": {"this_property": ["Choice of a supercell: 2 s on 16 vCPUs (Intel Xeon).", "r²SCAN single point, 10 runs: from 41 s (48 atoms, 18 k-points, spin-polarised) to 5.2 min (48 atoms, 180 k-points) on 16 vCPUs, summing to 21 min.", "r²SCAN single point (48 atoms, 180 k-points, spin-polarised): 7.0 min on 32 vCPUs (AMD EPYC).", "r²SCAN relaxation in a fixed cell, 17 runs (48 atoms, 18 k-points): from 33 s (4 steps) to 12 min (spin-polarised, 9 steps) on 16 vCPUs, summing to 51 min.", "Together these used 23 vCPU-hours.", "Its runs, timed or not, include those on the perfect crystal, but not any shared ones behind its elements' energies and its competing phases."]}}